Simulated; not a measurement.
{"material": "amorphous B₀.₉Al₀.₁N₁ on GaN", "family": "amorphous insulators on GaN and silicon carbide", "design": {"channel": "GaN", "host": "B", "guest": "Al", "share": 0.1, "nitrogen": 1}, "what": "one periodic stack of amorphous B₀.₉Al₀.₁N₁ and GaN(0001), with two interfaces", "formula": "Al8Ga120B75H18N209", "method": "Quenched from the melt with the learned potential PET-MAD, and partly relaxed in r²SCAN with the channel's inner planes held. The barriers use this stack's line-up, HSE06 edges for the channel, and dielectric-dependent PBE0 edges for the vibrating glass. The channel is two mirrored halves, whose backs are capped with hydrogen and face each other across a gap.", "check_against_measurements": {"summary": "Barriers for holes were compared with 18 photoemission values from three groups, mostly of simple oxides on GaN. A change of insulator within one group's values was 0.63 eV off, against 1.03 eV for predicting no change, but among the metal oxides alone it was hardly better than predicting no change. Barriers for electrons failed the same check (1.6 eV off, no better than no change), and oxynitrides, the interface's own dipole and the other properties are unchecked.", "properties": {"barrier for holes": {"bar": "missed, with an error in a change of 0.63 eV, where 0.5 was allowed and predicting no change gives 1.03", "least_change_taken_as_resolved": "0.65 eV"}}, "failed": {"barrier for electrons": "an error in a change of 1.63 eV, against a bar of 0.50 and 1.60 for predicting no change"}}, "known_limit": "Against 12 measured cases on GaN and SiC, ten of this method's conduction edges were within about 0.8 eV, as often high as low. MgO's was about 3 eV too low, and that of an oxide of Al and Ti 1.5 eV too high. So a change in the barrier for electrons between insulators was no better than predicting none.", "caveats": ["By our own rule, a cell is partly crystallised if its cations' strongest Bragg peak is over half a perfect crystal's. Glassy ones have 0.15 to 0.4 of it, and some lie between.", "The hybrid's gaps of these glasses can miss those of real films by about 2 eV either way. Silica's is 9.9 eV against a measured 8.9 (Afanas'ev and Stesmans, 2000), and MgO's barriers on GaN are 2.3 eV for holes and 0.1 for electrons, against a measured 1.2 and 2.8 (Supardan and colleagues, 2019)."], "quench_ps": 13.8, "partly_crystallised": false, "strongest_bragg_peak_of_the_cations": 0.185, "barriers_ev": {"electrons": 2.445, "holes": -0.691}, "r2scan_gap_at_one_k_point_ev": 0.498, "largest_force_left_ev_angstrom": 0.149, "structure_from_learned_potential": {"lattice_angstrom": [[9.567, 5.524, 0.0], [-9.567, 5.524, 0.0], [0.0, 0.0, 48.829]], "sites_fractional": [["Ga", 0.0094, 0.5074, 0.5718], ["Ga", 0.1697, 0.8412, 0.5689], ["Ga", 0.0078, 0.0109, 0.572], ["Ga", 0.1757, 0.3395, 0.5682], ["Ga", 0.3445, 0.6746, 0.5729], ["Ga", 0.3388, 0.1761, 0.5739], ["Ga", 0.4946, 0.5005, 0.5782], ["Ga", 0.6715, 0.8378, 0.5691], ["Ga", 0.5027, 0.003, 0.5776], ["Ga", 0.6781, 0.3452, 0.5776], ["Ga", 0.847, 0.6714, 0.5751], ["Ga", 0.8443, 0.1764, 0.5803], ["N", 0.1764, 0.676, 0.5616], ["N", 0.3391, 0.0075, 0.5617], ["N", 0.1748, 0.1752, 0.5585], ["N", 0.339, 0.5082, 0.5595], ["N", 0.5079, 0.8422, 0.5601], ["N", 0.5097, 0.3429, 0.5629], ["N", 0.6702, 0.667, 0.5648], ["N", 0.8367, 0.0089, 0.5626], ["N", 0.6739, 0.1721, 0.5655], ["N", 0.8417, 0.5047, 0.5598], ["N", 0.0035, 0.8407, 0.5599], ["N", 0.0049, 0.3363, 0.5614], ["Ga", 0.1677, 0.6669, 0.5203], ["Ga", 0.3359, 0.0025, 0.5209], ["Ga", 0.1683, 0.1671, 0.5194], ["Ga", 0.3355, 0.5017, 0.52], ["Ga", 0.5001, 0.8352, 0.5203], ["Ga", 0.5023, 0.3352, 0.5223], ["Ga", 0.6665, 0.6645, 0.5218], ["Ga", 0.8345, 0.0032, 0.5212], ["Ga", 0.6681, 0.168, 0.5233], ["Ga", 0.8329, 0.4996, 0.5208], ["Ga", 0.9991, 0.8333, 0.5201], ["Ga", 0.9988, 0.3325, 0.5208], ["N", 0.0, 0.5, 0.5083], ["N", 0.1667, 0.8333, 0.5083], ["N", 0.0, 0.0, 0.5083], ["N", 0.1667, 0.3333, 0.5083], ["N", 0.3333, 0.6667, 0.5083], ["N", 0.3333, 0.1667, 0.5083], ["N", 0.5, 0.5, 0.5083], ["N", 0.6667, 0.8333, 0.5083], ["N", 0.5, 0.0, 0.5083], ["N", 0.6667, 0.3333, 0.5083], ["N", 0.8333, 0.6667, 0.5083], ["N", 0.8333, 0.1667, 0.5083], ["Ga", 0.0, 0.5, 0.4682], ["Ga", 0.1667, 0.8333, 0.4682], ["Ga", 0.0, 0.0, 0.4682], ["Ga", 0.1667, 0.3333, 0.4682], ["Ga", 0.3333, 0.6667, 0.4682], ["Ga", 0.3333, 0.1667, 0.4682], ["Ga", 0.5, 0.5, 0.4682], ["Ga", 0.6667, 0.8333, 0.4682], ["Ga", 0.5, 0.0, 0.4682], ["Ga", 0.6667, 0.3333, 0.4682], ["Ga", 0.8333, 0.6667, 0.4682], ["Ga", 0.8333, 0.1667, 0.4682], ["N", 0.1667, 0.6667, 0.4551], ["N", 0.3333, 1.0, 0.4551], ["N", 0.1667, 0.1667, 0.4551], ["N", 0.3333, 0.5, 0.4551], ["N", 0.5, 0.8333, 0.4551], ["N", 0.5, 0.3333, 0.4551], ["N", 0.6667, 0.6667, 0.4551], ["N", 0.8333, 1.0, 0.4551], ["N", 0.6667, 0.1667, 0.4551], ["N", 0.8333, 0.5, 0.4551], ["N", 0.0, 0.8333, 0.4551], ["N", 1.0, 0.3333, 0.4551], ["Ga", 0.1667, 0.6667, 0.415], ["Ga", 0.3333, 1.0, 0.415], ["Ga", 0.1667, 0.1667, 0.415], ["Ga", 0.3333, 0.5, 0.415], ["Ga", 0.5, 0.8333, 0.415], ["Ga", 0.5, 0.3333, 0.415], ["Ga", 0.6667, 0.6667, 0.415], ["Ga", 0.8333, 1.0, 0.415], ["Ga", 0.6667, 0.1667, 0.415], ["Ga", 0.8333, 0.5, 0.415], ["Ga", 0.0, 0.8333, 0.415], ["Ga", 1.0, 0.3333, 0.415], ["N", 0.0, 0.5, 0.4019], ["N", 0.1667, 0.8333, 0.4019], ["N", 0.0, 0.0, 0.4019], ["N", 0.1667, 0.3333, 0.4019], ["N", 0.3333, 0.6667, 0.4019], ["N", 0.3333, 0.1667, 0.4019], ["N", 0.5, 0.5, 0.4019], ["N", 0.6667, 0.8333, 0.4019], ["N", 0.5, 0.0, 0.4019], ["N", 0.6667, 0.3333, 0.4019], ["N", 0.8333, 0.6667, 0.4019], ["N", 0.8333, 0.1667, 0.4019], ["Ga", 0.0, 0.5, 0.3619], ["Ga", 0.1667, 0.8333, 0.3619], ["Ga", 0.0, 0.0, 0.3619], ["Ga", 0.1667, 0.3333, 0.3619], ["Ga", 0.3333, 0.6667, 0.3619], ["Ga", 0.3333, 0.1667, 0.3619], ["Ga", 0.5, 0.5, 0.3619], ["Ga", 0.6667, 0.8333, 0.3619], ["Ga", 0.5, 0.0, 0.3619], ["Ga", 0.6667, 0.3333, 0.3619], ["Ga", 0.8333, 0.6667, 0.3619], ["Ga", 0.8333, 0.1667, 0.3619], ["N", 0.1667, 0.6667, 0.3487], ["N", 0.3333, 1.0, 0.3487], ["N", 0.1667, 0.1667, 0.3487], ["N", 0.3333, 0.5, 0.3487], ["N", 0.5, 0.8333, 0.3487], ["N", 0.5, 0.3333, 0.3487], ["N", 0.6667, 0.6667, 0.3487], ["N", 0.8333, 1.0, 0.3487], ["N", 0.6667, 0.1667, 0.3487], ["N", 0.8333, 0.5, 0.3487], ["N", 0.0, 0.8333, 0.3487], ["N", 1.0, 0.3333, 0.3487], ["H", 0.3333, 1.0, 0.3279], ["H", 0.1667, 0.1667, 0.3279], ["H", 0.3333, 0.5, 0.3279], ["H", 0.5, 0.8333, 0.3279], ["H", 0.6667, 0.6667, 0.3279], ["H", 0.6667, 0.1667, 0.3279], ["H", 0.8333, 0.5, 0.3279], ["H", 0.0, 0.8333, 0.3279], ["H", 1.0, 0.3333, 0.3279], ["Ga", 0.9979, 0.4989, 0.0015], ["Ga", 0.159, 0.8253, 0.9998], ["Ga", 0.0013, 0.0102, 0.0006], ["Ga", 0.1555, 0.313, 0.9996], ["Ga", 0.3201, 0.6486, 0.0009], ["Ga", 0.3288, 0.1539, 0.0003], ["Ga", 0.492, 0.4929, 0.999], ["Ga", 0.6761, 0.8273, 0.9983], ["Ga", 0.493, 0.9886, 0.9983], ["Ga", 0.6719, 0.3278, 0.9982], ["Ga", 0.8316, 0.6574, 0.0027], ["Ga", 0.829, 0.1645, 0.0067], ["N", 0.1651, 0.6648, 0.0147], ["N", 0.3305, 0.9904, 0.0132], ["N", 0.1712, 0.1611, 0.0162], ["N", 0.3242, 0.4836, 0.0133], ["N", 0.4991, 0.8212, 0.0099], ["N", 0.4996, 0.3268, 0.0099], ["N", 0.6604, 0.6561, 0.0131], ["N", 0.8315, 0.9991, 0.014], ["N", 0.6587, 0.1566, 0.0138], ["N", 0.8296, 0.4905, 0.0149], ["N", 0.9963, 0.8359, 0.0127], ["N", 0.9984, 0.3308, 0.0131], ["Ga", 0.167, 0.6675, 0.0539], ["Ga", 0.3329, 0.9989, 0.053], ["Ga", 0.1678, 0.1662, 0.0546], ["Ga", 0.3325, 0.4975, 0.0532], ["Ga", 0.5003, 0.8322, 0.0519], ["Ga", 0.5, 0.3326, 0.052], ["Ga", 0.6654, 0.6652, 0.0531], ["Ga", 0.8333, 0.9984, 0.0542], ["Ga", 0.664, 0.1657, 0.0538], ["Ga", 0.8326, 0.4983, 0.054], ["Ga", 0.0007, 0.8347, 0.053], ["Ga", 0.0018, 0.3348, 0.0539], ["N", 0.0, 0.5, 0.0663], ["N", 0.1667, 0.8333, 0.0663], ["N", 0.0, 0.0, 0.0663], ["N", 0.1667, 0.3333, 0.0663], ["N", 0.3333, 0.6667, 0.0663], ["N", 0.3333, 0.1667, 0.0663], ["N", 0.5, 0.5, 0.0663], ["N", 0.6667, 0.8333, 0.0663], ["N", 0.5, 0.0, 0.0663], ["N", 0.6667, 0.3333, 0.0663], ["N", 0.8333, 0.6667, 0.0663], ["N", 0.8333, 0.1667, 0.0663], ["Ga", 0.0, 0.5, 0.1064], ["Ga", 0.1667, 0.8333, 0.1064], ["Ga", 0.0, 0.0, 0.1064], ["Ga", 0.1667, 0.3333, 0.1064], ["Ga", 0.3333, 0.6667, 0.1064], ["Ga", 0.3333, 0.1667, 0.1064], ["Ga", 0.5, 0.5, 0.1064], ["Ga", 0.6667, 0.8333, 0.1064], ["Ga", 0.5, 0.0, 0.1064], ["Ga", 0.6667, 0.3333, 0.1064], ["Ga", 0.8333, 0.6667, 0.1064], ["Ga", 0.8333, 0.1667, 0.1064], ["N", 0.1667, 0.6667, 0.1195], ["N", 0.3333, 1.0, 0.1195], ["N", 0.1667, 0.1667, 0.1195], ["N", 0.3333, 0.5, 0.1195], ["N", 0.5, 0.8333, 0.1195], ["N", 0.5, 0.3333, 0.1195], ["N", 0.6667, 0.6667, 0.1195], ["N", 0.8333, 1.0, 0.1195], ["N", 0.6667, 0.1667, 0.1195], ["N", 0.8333, 0.5, 0.1195], ["N", 0.0, 0.8333, 0.1195], ["N", 1.0, 0.3333, 0.1195], ["Ga", 0.1667, 0.6667, 0.1596], ["Ga", 0.3333, 1.0, 0.1596], ["Ga", 0.1667, 0.1667, 0.1596], ["Ga", 0.3333, 0.5, 0.1596], ["Ga", 0.5, 0.8333, 0.1596], ["Ga", 0.5, 0.3333, 0.1596], ["Ga", 0.6667, 0.6667, 0.1596], ["Ga", 0.8333, 1.0, 0.1596], ["Ga", 0.6667, 0.1667, 0.1596], ["Ga", 0.8333, 0.5, 0.1596], ["Ga", 0.0, 0.8333, 0.1596], ["Ga", 1.0, 0.3333, 0.1596], ["N", 0.0, 0.5, 0.1727], ["N", 0.1667, 0.8333, 0.1727], ["N", 0.0, 0.0, 0.1727], ["N", 0.1667, 0.3333, 0.1727], ["N", 0.3333, 0.6667, 0.1727], ["N", 0.3333, 0.1667, 0.1727], ["N", 0.5, 0.5, 0.1727], ["N", 0.6667, 0.8333, 0.1727], ["N", 0.5, 0.0, 0.1727], ["N", 0.6667, 0.3333, 0.1727], ["N", 0.8333, 0.6667, 0.1727], ["N", 0.8333, 0.1667, 0.1727], ["Ga", 0.0, 0.5, 0.2128], ["Ga", 0.1667, 0.8333, 0.2128], ["Ga", 0.0, 0.0, 0.2128], ["Ga", 0.1667, 0.3333, 0.2128], ["Ga", 0.3333, 0.6667, 0.2128], ["Ga", 0.3333, 0.1667, 0.2128], ["Ga", 0.5, 0.5, 0.2128], ["Ga", 0.6667, 0.8333, 0.2128], ["Ga", 0.5, 0.0, 0.2128], ["Ga", 0.6667, 0.3333, 0.2128], ["Ga", 0.8333, 0.6667, 0.2128], ["Ga", 0.8333, 0.1667, 0.2128], ["N", 0.1667, 0.6667, 0.2259], ["N", 0.3333, 1.0, 0.2259], ["N", 0.1667, 0.1667, 0.2259], ["N", 0.3333, 0.5, 0.2259], ["N", 0.5, 0.8333, 0.2259], ["N", 0.5, 0.3333, 0.2259], ["N", 0.6667, 0.6667, 0.2259], ["N", 0.8333, 1.0, 0.2259], ["N", 0.6667, 0.1667, 0.2259], ["N", 0.8333, 0.5, 0.2259], ["N", 0.0, 0.8333, 0.2259], ["N", 1.0, 0.3333, 0.2259], ["H", 0.3333, 1.0, 0.2468], ["H", 0.1667, 0.1667, 0.2468], ["H", 0.3333, 0.5, 0.2468], ["H", 0.5, 0.8333, 0.2468], ["H", 0.6667, 0.6667, 0.2468], ["H", 0.6667, 0.1667, 0.2468], ["H", 0.8333, 0.5, 0.2468], ["H", 0.0, 0.8333, 0.2468], ["H", 1.0, 0.3333, 0.2468], ["B", 0.0048, 0.1798, 0.8726], ["B", 0.2858, 0.3893, 0.8775], ["N", 0.4224, 0.4802, 0.7603], ["B", 0.8818, 0.3988, 0.7202], ["B", 0.0963, 0.6498, 0.8003], ["B", 0.6524, 0.4463, 0.633], ["B", 0.3795, 0.9134, 0.7414], ["B", 0.2002, 0.3293, 0.7049], ["N", 0.8508, 0.7999, 0.9247], ["Al", 0.4552, 0.9894, 0.6922], ["B", 0.4414, 0.9554, 0.866], ["B", 0.4435, 0.0231, 0.934], ["B", 0.3852, 0.5913, 0.9503], ["N", 0.106, 0.3881, 0.7014], ["N", 0.7677, 0.8725, 0.8628], ["N", 0.1099, 0.9902, 0.7387], ["B", 0.3868, 0.4697, 0.8359], ["N", 0.1745, 0.4663, 0.6274], ["B", 0.2807, 0.6004, 0.8155], ["B", 0.0776, 0.9662, 0.812], ["N", 0.3098, 0.1701, 0.7717], ["N", 0.5109, 0.0282, 0.9605], ["B", 0.2272, 0.5899, 0.7664], ["B", 0.4074, 0.3245, 0.6239], ["B", 0.8512, 0.6164, 0.7977], ["N", 0.4017, 0.0152, 0.7568], ["B", 0.0267, 0.5494, 0.9135], ["N", 0.7627, 0.296, 0.8937], ["B", 0.9208, 0.5839, 0.9513], ["B", 0.6727, 0.6453, 0.6671], ["N", 0.7028, 0.3019, 0.961], ["B", 0.9544, 0.172, 0.8287], ["B", 0.7799, 0.87, 0.9359], ["B", 0.0269, 0.3748, 0.6191], ["B", 0.8269, 0.6996, 0.6294], ["B", 0.534, 0.4872, 0.9391], ["B", 0.8826, 0.143, 0.6419], ["B", 0.1639, 0.1461, 0.9605], ["B", 0.6527, 0.2934, 0.8178], ["B", 0.1004, 0.7297, 0.6667], ["N", 0.7459, 0.5763, 0.7806], ["N", 0.3206, 0.1832, 0.612], ["B", 0.1439, 0.4126, 0.896], ["N", 0.8543, 0.3194, 0.6943], ["N", 0.9161, 0.6709, 0.6116], ["N", 0.2965, 0.5006, 0.8962], ["B", 0.1763, 0.0581, 0.7649], ["N", 0.7728, 0.3421, 0.74], ["B", 0.244, 0.9839, 0.8434], ["B", 0.703, 0.2184, 0.6861], ["B", 0.1842, 0.0963, 0.6213], ["B", 0.2058, 0.8005, 0.9352], ["N", 0.1329, 0.0136, 0.6461], ["N", 0.1694, 0.8411, 0.9612], ["B", 0.3657, 0.4809, 0.7865], ["B", 0.0093, 0.1067, 0.6848], ["N", 0.549, 0.9132, 0.6744], ["N", 0.9236, 0.2304, 0.6177], ["N", 0.1937, 0.6593, 0.8207], ["B", 0.7075, 0.3114, 0.7665], ["B", 0.4561, 0.542, 0.6975], ["B", 0.3696, 0.703, 0.7167], ["N", 0.2657, 0.5804, 0.9634], ["N", 0.2073, 0.0631, 0.8253], ["B", 0.9453, 0.8224, 0.6866], ["B", 0.6056, 0.1609, 0.8939], ["B", 0.0337, 0.8672, 0.7568], ["N", 0.8951, 0.5531, 0.9209], ["B", 0.6518, 0.0223, 0.6578], ["N", 0.8149, 0.6966, 0.6873], ["N", 0.3892, 0.6791, 0.6119], ["N", 0.0805, 0.8295, 0.6786], ["B", 0.8288, 0.751, 0.9533], ["B", 0.8953, 0.932, 0.8474], ["B", 0.6666, 0.7278, 0.8701], ["B", 0.5474, 0.7849, 0.6777], ["N", 0.3675, 0.5944, 0.8368], ["B", 0.0182, 0.7782, 0.8317], ["N", 0.6439, 0.7625, 0.6617], ["B", 0.814, 0.633, 0.7526], ["N", 0.3457, 0.4198, 0.7121], ["B", 0.0827, 0.0418, 0.7141], ["Al", 0.7116, 0.3695, 0.9261], ["Al", 0.5556, 0.4338, 0.8787], ["N", 0.4631, 0.5174, 0.958], ["N", 0.3677, 0.8065, 0.8564], ["B", 0.7063, 0.6035, 0.7048], ["N", 0.7567, 0.004, 0.6425], ["N", 0.5785, 0.5446, 0.6884], ["N", 0.9597, 0.187, 0.6688], ["N", 0.395, 0.399, 0.8608], ["B", 0.126, 0.4949, 0.7204], ["B", 0.3482, 0.4857, 0.7375], ["N", 0.9689, 0.7165, 0.7497], ["N", 0.3784, 0.4092, 0.8097], ["B", 0.9725, 0.3022, 0.6867], ["N", 0.6997, 0.9226, 0.9212], ["N", 0.5714, 0.2687, 0.8722], ["B", 0.6089, 0.1673, 0.9508], ["N", 0.3433, 0.0222, 0.6688], ["N", 0.2654, 0.5695, 0.7371], ["B", 0.1987, 0.9667, 0.6655], ["N", 0.0687, 0.9489, 0.7826], ["B", 0.2353, 0.7616, 0.8424], ["N", 0.3945, 0.4473, 0.6133], ["N", 0.1363, 0.2949, 0.8807], ["B", 0.4219, 0.6332, 0.8991], ["N", 0.0154, 0.5438, 0.9641], ["B", 0.8318, 0.2959, 0.815], ["N", 0.7361, 0.4149, 0.614], ["N", 0.454, 0.6926, 0.9269], ["B", 0.2442, 0.9776, 0.9494], ["B", 0.572, 0.818, 0.9258], ["N", 0.2641, 0.1097, 0.9602], ["N", 0.9707, 0.9638, 0.6938], ["N", 0.1399, 0.6541, 0.6535], ["N", 0.6982, 0.6165, 0.8737], ["N", 0.739, 0.3052, 0.7939], ["N", 0.8844, 0.1645, 0.8866], ["N", 0.3022, 0.9433, 0.9243], ["N", 0.8455, 0.6425, 0.9645], ["B", 0.3238, 0.5245, 0.6198], ["N", 0.9559, 0.8671, 0.8302], ["N", 0.8585, 0.8423, 0.6347], ["B", 0.4216, 0.7081, 0.8564], ["N", 0.5169, 0.3286, 0.6395], ["B", 0.8787, 0.5244, 0.6143], ["N", 0.0222, 0.4238, 0.9019], ["N", 0.9758, 0.6633, 0.8109], ["N", 0.5557, 0.1543, 0.922], ["B", 0.121, 0.565, 0.6325], ["N", 0.1609, 0.6618, 0.9242], ["N", 0.3718, 0.8318, 0.72], ["N", 0.5097, 0.2403, 0.8224], ["N", 0.2867, 0.5544, 0.7885], ["N", 0.0671, 0.1765, 0.9681], ["N", 0.9274, 0.25, 0.813], ["B", 1.0, 0.9541, 0.6308], ["N", 0.9979, 0.4953, 0.6129], ["B", 0.149, 0.5906, 0.9516], ["Al", 0.346, 0.225, 0.8085], ["N", 0.5918, 0.1723, 0.7067], ["N", 0.5215, 0.7109, 0.877], ["N", 0.7615, 0.3212, 0.8386], ["N", 0.9771, 0.0927, 0.8469], ["N", 0.0165, 0.5249, 0.727], ["Al", 0.5769, 0.4592, 0.7578], ["B", 0.7186, 0.3111, 0.8661], ["N", 0.0503, 0.0465, 0.608], ["Al", 0.7197, 0.9889, 0.8837], ["N", 0.7075, 0.5767, 0.7333], ["Al", 0.7952, 0.6417, 0.9056], ["N", 0.447, 0.6728, 0.6969], ["B", 0.4189, 0.1475, 0.7622], ["B", 0.8925, 0.2908, 0.8953], ["B", 0.4222, 0.8146, 0.6173], ["N", 0.6556, 0.1582, 0.6589], ["B", 0.6297, 0.2529, 0.7304], ["N", 0.3781, 0.0389, 0.8561], ["Al", 0.4872, 0.1465, 0.6458], ["N", 0.1519, 0.8296, 0.8448], ["N", 0.5596, 0.2736, 0.7558], ["B", 0.7524, 0.8719, 0.6462], ["N", 0.1227, 0.6316, 0.7716], ["N", 0.7723, 0.837, 0.9648], ["B", 0.0345, 0.6282, 0.7488], ["N", 0.4571, 0.9486, 0.6147], ["N", 0.574, 0.0277, 0.8794], ["N", 0.1299, 0.1819, 0.7031], ["N", 0.6022, 0.4599, 0.9194], ["B", 0.4795, 0.1833, 0.85], ["N", 0.7044, 0.588, 0.6415]]}, "structure_after_r2scan": {"lattice_angstrom": [[9.567, 5.524, 0.0], [-9.567, 5.524, 0.0], [0.0, 0.0, 48.829]], "sites_fractional": [["Ga", 0.0045, 0.5027, 0.5732], ["Ga", 0.1882, 0.8412, 0.5761], ["Ga", 0.0063, 0.0085, 0.5721], ["Ga", 0.183, 0.3351, 0.5742], ["Ga", 0.3392, 0.6652, 0.572], ["Ga", 0.3321, 0.1648, 0.5742], ["Ga", 0.4879, 0.4946, 0.5768], ["Ga", 0.6725, 0.8352, 0.5707], ["Ga", 0.4887, 0.9918, 0.5764], ["Ga", 0.6701, 0.3397, 0.5783], ["Ga", 0.8489, 0.672, 0.5754], ["Ga", 0.8384, 0.1716, 0.5796], ["N", 0.1715, 0.6688, 0.5614], ["N", 0.3383, 0.0074, 0.5594], ["N", 0.1743, 0.1723, 0.5589], ["N", 0.3375, 0.5043, 0.5584], ["N", 0.5061, 0.8357, 0.5612], ["N", 0.5021, 0.3358, 0.5633], ["N", 0.6688, 0.6637, 0.5643], ["N", 0.8335, 0.0054, 0.5618], ["N", 0.665, 0.1651, 0.5657], ["N", 0.8376, 0.5003, 0.5605], ["N", 0.0133, 0.8401, 0.562], ["N", 0.0088, 0.3344, 0.5631], ["Ga", 0.1663, 0.6672, 0.5213], ["Ga", 0.3334, 0.0011, 0.5207], ["Ga", 0.1686, 0.1683, 0.5203], ["Ga", 0.3336, 0.4999, 0.5199], ["Ga", 0.5004, 0.8346, 0.5209], ["Ga", 0.5006, 0.3335, 0.5226], ["Ga", 0.6664, 0.6643, 0.5221], ["Ga", 0.8339, 0.0025, 0.5213], ["Ga", 0.6663, 0.1667, 0.5236], ["Ga", 0.8331, 0.4994, 0.5214], ["Ga", 0.0027, 0.834, 0.522], ["Ga", 0.0014, 0.3329, 0.5224], ["N", 0.0, 0.5, 0.5083], ["N", 0.1667, 0.8333, 0.5083], ["N", 0.0, 0.0, 0.5083], ["N", 0.1667, 0.3333, 0.5083], ["N", 0.3333, 0.6667, 0.5083], ["N", 0.3333, 0.1667, 0.5083], ["N", 0.5, 0.5, 0.5083], ["N", 0.6667, 0.8333, 0.5083], ["N", 0.5, 0.0, 0.5083], ["N", 0.6667, 0.3333, 0.5083], ["N", 0.8333, 0.6667, 0.5083], ["N", 0.8333, 0.1667, 0.5083], ["Ga", 0.0, 0.5, 0.4682], ["Ga", 0.1667, 0.8333, 0.4682], ["Ga", 0.0, 0.0, 0.4682], ["Ga", 0.1667, 0.3333, 0.4682], ["Ga", 0.3333, 0.6667, 0.4682], ["Ga", 0.3333, 0.1667, 0.4682], ["Ga", 0.5, 0.5, 0.4682], ["Ga", 0.6667, 0.8333, 0.4682], ["Ga", 0.5, 0.0, 0.4682], ["Ga", 0.6667, 0.3333, 0.4682], ["Ga", 0.8333, 0.6667, 0.4682], ["Ga", 0.8333, 0.1667, 0.4682], ["N", 0.1667, 0.6667, 0.4551], ["N", 0.3333, 1.0, 0.4551], ["N", 0.1667, 0.1667, 0.4551], ["N", 0.3333, 0.5, 0.4551], ["N", 0.5, 0.8333, 0.4551], ["N", 0.5, 0.3333, 0.4551], ["N", 0.6667, 0.6667, 0.4551], ["N", 0.8333, 1.0, 0.4551], ["N", 0.6667, 0.1667, 0.4551], ["N", 0.8333, 0.5, 0.4551], ["N", 0.0, 0.8333, 0.4551], ["N", 1.0, 0.3333, 0.4551], ["Ga", 0.1667, 0.6667, 0.415], ["Ga", 0.3333, 1.0, 0.415], ["Ga", 0.1667, 0.1667, 0.415], ["Ga", 0.3333, 0.5, 0.415], ["Ga", 0.5, 0.8333, 0.415], ["Ga", 0.5, 0.3333, 0.415], ["Ga", 0.6667, 0.6667, 0.415], ["Ga", 0.8333, 1.0, 0.415], ["Ga", 0.6667, 0.1667, 0.415], ["Ga", 0.8333, 0.5, 0.415], ["Ga", 0.0, 0.8333, 0.415], ["Ga", 1.0, 0.3333, 0.415], ["N", 0.0, 0.5, 0.4019], ["N", 0.1667, 0.8333, 0.4019], ["N", 0.0, 0.0, 0.4019], ["N", 0.1667, 0.3333, 0.4019], ["N", 0.3333, 0.6667, 0.4019], ["N", 0.3333, 0.1667, 0.4019], ["N", 0.5, 0.5, 0.4019], ["N", 0.6667, 0.8333, 0.4019], ["N", 0.5, 0.0, 0.4019], ["N", 0.6667, 0.3333, 0.4019], ["N", 0.8333, 0.6667, 0.4019], ["N", 0.8333, 0.1667, 0.4019], ["Ga", 0.0, 0.5, 0.3619], ["Ga", 0.1667, 0.8333, 0.3619], ["Ga", 0.0, 0.0, 0.3619], ["Ga", 0.1667, 0.3333, 0.3619], ["Ga", 0.3333, 0.6667, 0.3619], ["Ga", 0.3333, 0.1667, 0.3619], ["Ga", 0.5, 0.5, 0.3619], ["Ga", 0.6667, 0.8333, 0.3619], ["Ga", 0.5, 0.0, 0.3619], ["Ga", 0.6667, 0.3333, 0.3619], ["Ga", 0.8333, 0.6667, 0.3619], ["Ga", 0.8333, 0.1667, 0.3619], ["N", 0.1667, 0.6667, 0.3487], ["N", 0.3333, 1.0, 0.3487], ["N", 0.1667, 0.1667, 0.3487], ["N", 0.3333, 0.5, 0.3487], ["N", 0.5, 0.8333, 0.3487], ["N", 0.5, 0.3333, 0.3487], ["N", 0.6667, 0.6667, 0.3487], ["N", 0.8333, 1.0, 0.3487], ["N", 0.6667, 0.1667, 0.3487], ["N", 0.8333, 0.5, 0.3487], ["N", 0.0, 0.8333, 0.3487], ["N", 1.0, 0.3333, 0.3487], ["H", 0.3333, 1.0, 0.3279], ["H", 0.1667, 0.1667, 0.3279], ["H", 0.3333, 0.5, 0.3279], ["H", 0.5, 0.8333, 0.3279], ["H", 0.6667, 0.6667, 0.3279], ["H", 0.6667, 0.1667, 0.3279], ["H", 0.8333, 0.5, 0.3279], ["H", 0.0, 0.8333, 0.3279], ["H", 1.0, 0.3333, 0.3279], ["Ga", 0.9941, 0.5025, 0.0003], ["Ga", 0.1574, 0.8284, 0.9995], ["Ga", 0.9983, 0.0131, 0.0003], ["Ga", 0.1533, 0.3165, 0.9995], ["Ga", 0.3157, 0.6511, 0.9999], ["Ga", 0.3258, 0.1564, 0.0], ["Ga", 0.4893, 0.4967, 0.9983], ["Ga", 0.6722, 0.8305, 0.9975], ["Ga", 0.4911, 0.9936, 0.997], ["Ga", 0.6696, 0.332, 0.9971], ["Ga", 0.829, 0.6619, 0.0018], ["Ga", 0.8279, 0.1667, 0.0058], ["N", 0.1618, 0.6667, 0.0144], ["N", 0.3291, 0.9939, 0.0132], ["N", 0.1696, 0.1644, 0.0162], ["N", 0.3222, 0.4875, 0.013], ["N", 0.4959, 0.825, 0.0094], ["N", 0.4971, 0.3302, 0.0098], ["N", 0.6581, 0.6598, 0.0128], ["N", 0.8287, 0.0009, 0.0141], ["N", 0.6582, 0.1608, 0.0129], ["N", 0.8269, 0.4944, 0.0144], ["N", 0.9945, 0.8389, 0.0126], ["N", 0.9964, 0.3343, 0.0128], ["Ga", 0.1666, 0.6676, 0.0535], ["Ga", 0.3328, 0.9992, 0.0528], ["Ga", 0.1677, 0.1665, 0.0545], ["Ga", 0.3323, 0.498, 0.0528], ["Ga", 0.4998, 0.8326, 0.0513], ["Ga", 0.4997, 0.3332, 0.0516], ["Ga", 0.665, 0.6655, 0.0527], ["Ga", 0.8329, 0.9987, 0.0539], ["Ga", 0.6636, 0.166, 0.0532], ["Ga", 0.8322, 0.4988, 0.0535], ["Ga", 0.0003, 0.8349, 0.0527], ["Ga", 0.0014, 0.3352, 0.0535], ["N", 0.0, 0.5, 0.0663], ["N", 0.1667, 0.8333, 0.0663], ["N", 0.0, 0.0, 0.0663], ["N", 0.1667, 0.3333, 0.0663], ["N", 0.3333, 0.6667, 0.0663], ["N", 0.3333, 0.1667, 0.0663], ["N", 0.5, 0.5, 0.0663], ["N", 0.6667, 0.8333, 0.0663], ["N", 0.5, 0.0, 0.0663], ["N", 0.6667, 0.3333, 0.0663], ["N", 0.8333, 0.6667, 0.0663], ["N", 0.8333, 0.1667, 0.0663], ["Ga", 0.0, 0.5, 0.1064], ["Ga", 0.1667, 0.8333, 0.1064], ["Ga", 0.0, 0.0, 0.1064], ["Ga", 0.1667, 0.3333, 0.1064], ["Ga", 0.3333, 0.6667, 0.1064], ["Ga", 0.3333, 0.1667, 0.1064], ["Ga", 0.5, 0.5, 0.1064], ["Ga", 0.6667, 0.8333, 0.1064], ["Ga", 0.5, 0.0, 0.1064], ["Ga", 0.6667, 0.3333, 0.1064], ["Ga", 0.8333, 0.6667, 0.1064], ["Ga", 0.8333, 0.1667, 0.1064], ["N", 0.1667, 0.6667, 0.1195], ["N", 0.3333, 1.0, 0.1195], ["N", 0.1667, 0.1667, 0.1195], ["N", 0.3333, 0.5, 0.1195], ["N", 0.5, 0.8333, 0.1195], ["N", 0.5, 0.3333, 0.1195], ["N", 0.6667, 0.6667, 0.1195], ["N", 0.8333, 1.0, 0.1195], ["N", 0.6667, 0.1667, 0.1195], ["N", 0.8333, 0.5, 0.1195], ["N", 0.0, 0.8333, 0.1195], ["N", 1.0, 0.3333, 0.1195], ["Ga", 0.1667, 0.6667, 0.1596], ["Ga", 0.3333, 1.0, 0.1596], ["Ga", 0.1667, 0.1667, 0.1596], ["Ga", 0.3333, 0.5, 0.1596], ["Ga", 0.5, 0.8333, 0.1596], ["Ga", 0.5, 0.3333, 0.1596], ["Ga", 0.6667, 0.6667, 0.1596], ["Ga", 0.8333, 1.0, 0.1596], ["Ga", 0.6667, 0.1667, 0.1596], ["Ga", 0.8333, 0.5, 0.1596], ["Ga", 0.0, 0.8333, 0.1596], ["Ga", 1.0, 0.3333, 0.1596], ["N", 0.0, 0.5, 0.1727], ["N", 0.1667, 0.8333, 0.1727], ["N", 0.0, 0.0, 0.1727], ["N", 0.1667, 0.3333, 0.1727], ["N", 0.3333, 0.6667, 0.1727], ["N", 0.3333, 0.1667, 0.1727], ["N", 0.5, 0.5, 0.1727], ["N", 0.6667, 0.8333, 0.1727], ["N", 0.5, 0.0, 0.1727], ["N", 0.6667, 0.3333, 0.1727], ["N", 0.8333, 0.6667, 0.1727], ["N", 0.8333, 0.1667, 0.1727], ["Ga", 0.0, 0.5, 0.2128], ["Ga", 0.1667, 0.8333, 0.2128], ["Ga", 0.0, 0.0, 0.2128], ["Ga", 0.1667, 0.3333, 0.2128], ["Ga", 0.3333, 0.6667, 0.2128], ["Ga", 0.3333, 0.1667, 0.2128], ["Ga", 0.5, 0.5, 0.2128], ["Ga", 0.6667, 0.8333, 0.2128], ["Ga", 0.5, 0.0, 0.2128], ["Ga", 0.6667, 0.3333, 0.2128], ["Ga", 0.8333, 0.6667, 0.2128], ["Ga", 0.8333, 0.1667, 0.2128], ["N", 0.1667, 0.6667, 0.2259], ["N", 0.3333, 1.0, 0.2259], ["N", 0.1667, 0.1667, 0.2259], ["N", 0.3333, 0.5, 0.2259], ["N", 0.5, 0.8333, 0.2259], ["N", 0.5, 0.3333, 0.2259], ["N", 0.6667, 0.6667, 0.2259], ["N", 0.8333, 1.0, 0.2259], ["N", 0.6667, 0.1667, 0.2259], ["N", 0.8333, 0.5, 0.2259], ["N", 0.0, 0.8333, 0.2259], ["N", 1.0, 0.3333, 0.2259], ["H", 0.3333, 1.0, 0.2468], ["H", 0.1667, 0.1667, 0.2468], ["H", 0.3333, 0.5, 0.2468], ["H", 0.5, 0.8333, 0.2468], ["H", 0.6667, 0.6667, 0.2468], ["H", 0.6667, 0.1667, 0.2468], ["H", 0.8333, 0.5, 0.2468], ["H", 0.0, 0.8333, 0.2468], ["H", 1.0, 0.3333, 0.2468], ["B", 0.9795, 0.1867, 0.8689], ["B", 0.2624, 0.3938, 0.8741], ["N", 0.3896, 0.4804, 0.757], ["B", 0.8421, 0.3914, 0.7174], ["B", 0.0661, 0.6509, 0.7976], ["B", 0.6188, 0.449, 0.631], ["B", 0.3399, 0.9043, 0.7399], ["B", 0.1576, 0.3193, 0.7026], ["N", 0.8342, 0.8021, 0.9233], ["Al", 0.4127, 0.9773, 0.6908], ["B", 0.416, 0.9596, 0.8634], ["B", 0.4356, 0.0298, 0.9325], ["B", 0.3757, 0.5933, 0.9492], ["N", 0.0624, 0.3765, 0.6994], ["N", 0.7424, 0.8779, 0.8612], ["N", 0.0738, 0.9835, 0.7364], ["B", 0.3609, 0.4735, 0.8326], ["N", 0.136, 0.4488, 0.6299], ["B", 0.2525, 0.6034, 0.8126], ["B", 0.0485, 0.9678, 0.8097], ["N", 0.2744, 0.166, 0.7689], ["N", 0.5025, 0.036, 0.9593], ["B", 0.1927, 0.5873, 0.7636], ["B", 0.3671, 0.3063, 0.6218], ["B", 0.8229, 0.6183, 0.7938], ["N", 0.3647, 0.0073, 0.7554], ["B", 0.0141, 0.5569, 0.9117], ["N", 0.7453, 0.3094, 0.8908], ["B", 0.9114, 0.5908, 0.95], ["B", 0.634, 0.6426, 0.6645], ["N", 0.6916, 0.3102, 0.9593], ["B", 0.9269, 0.1763, 0.825], ["B", 0.7638, 0.8733, 0.9341], ["B", 0.9908, 0.365, 0.6203], ["B", 0.7937, 0.701, 0.6275], ["B", 0.5242, 0.4923, 0.938], ["B", 0.8371, 0.1327, 0.6408], ["B", 0.1584, 0.1477, 0.9601], ["B", 0.6217, 0.2929, 0.8153], ["B", 0.0664, 0.7176, 0.6677], ["N", 0.7136, 0.5728, 0.7773], ["N", 0.3002, 0.1538, 0.6134], ["B", 0.1236, 0.4172, 0.893], ["N", 0.8121, 0.312, 0.6913], ["N", 0.8921, 0.6699, 0.6135], ["N", 0.2749, 0.5, 0.8945], ["B", 0.142, 0.0518, 0.7623], ["N", 0.7352, 0.3325, 0.7374], ["B", 0.216, 0.986, 0.8409], ["B", 0.6601, 0.2097, 0.6836], ["B", 0.1551, 0.0818, 0.6212], ["B", 0.1999, 0.8048, 0.9344], ["N", 0.093, 0.9958, 0.6446], ["N", 0.1703, 0.846, 0.9614], ["B", 0.3342, 0.4819, 0.7833], ["B", 0.9629, 0.0936, 0.6838], ["N", 0.4963, 0.8996, 0.6698], ["N", 0.8866, 0.2241, 0.6175], ["N", 0.1662, 0.6634, 0.8178], ["B", 0.6724, 0.3059, 0.764], ["B", 0.415, 0.5338, 0.6944], ["B", 0.3281, 0.6937, 0.7138], ["N", 0.2565, 0.5836, 0.9626], ["N", 0.1785, 0.0654, 0.823], ["B", 0.9048, 0.8115, 0.6848], ["B", 0.5805, 0.1695, 0.891], ["B", 0.9996, 0.8617, 0.7548], ["N", 0.8844, 0.5622, 0.9197], ["B", 0.6007, 0.012, 0.6541], ["N", 0.7744, 0.6869, 0.6838], ["N", 0.3502, 0.6501, 0.6125], ["N", 0.0411, 0.8156, 0.6786], ["B", 0.8177, 0.7565, 0.9518], ["B", 0.8687, 0.9356, 0.845], ["B", 0.6425, 0.7338, 0.8682], ["B", 0.5032, 0.7759, 0.6743], ["N", 0.34, 0.5973, 0.834], ["B", 0.9887, 0.7784, 0.8292], ["N", 0.6058, 0.7593, 0.6593], ["B", 0.7771, 0.6263, 0.7491], ["N", 0.3046, 0.4111, 0.7094], ["B", 0.0447, 0.0325, 0.7118], ["Al", 0.7008, 0.3779, 0.9241], ["Al", 0.5328, 0.4391, 0.8759], ["N", 0.455, 0.521, 0.9579], ["N", 0.3417, 0.8098, 0.8539], ["B", 0.6661, 0.5928, 0.7012], ["N", 0.708, 0.9965, 0.6388], ["N", 0.5372, 0.5366, 0.685], ["N", 0.9107, 0.1709, 0.6678], ["N", 0.3725, 0.4037, 0.8577], ["B", 0.0856, 0.4864, 0.7178], ["B", 0.3098, 0.4802, 0.7346], ["N", 0.9329, 0.7107, 0.7473], ["N", 0.3485, 0.4106, 0.8065], ["B", 0.9286, 0.2908, 0.6848], ["N", 0.6816, 0.9249, 0.9196], ["N", 0.5447, 0.2697, 0.8704], ["B", 0.598, 0.1758, 0.9492], ["N", 0.2998, 0.0159, 0.6691], ["N", 0.2263, 0.562, 0.7343], ["B", 0.1555, 0.9509, 0.6651], ["N", 0.0373, 0.9433, 0.7806], ["B", 0.2085, 0.7653, 0.8395], ["N", 0.3267, 0.4052, 0.6084], ["N", 0.1125, 0.3022, 0.8763], ["B", 0.4, 0.632, 0.8971], ["N", 0.0057, 0.5478, 0.9631], ["B", 0.8033, 0.2994, 0.8122], ["N", 0.7095, 0.415, 0.6143], ["N", 0.4409, 0.6872, 0.925], ["B", 0.2415, 0.9816, 0.9494], ["B", 0.5553, 0.8153, 0.9225], ["N", 0.2603, 0.1136, 0.9601], ["N", 0.9304, 0.9521, 0.692], ["N", 0.1129, 0.6432, 0.6558], ["N", 0.6752, 0.6226, 0.8723], ["N", 0.7066, 0.3024, 0.7914], ["N", 0.8619, 0.1721, 0.884], ["N", 0.2937, 0.9475, 0.9234], ["N", 0.8373, 0.65, 0.9637], ["B", 0.2765, 0.4989, 0.6197], ["N", 0.9274, 0.869, 0.8283], ["N", 0.8208, 0.8443, 0.6306], ["B", 0.3949, 0.7111, 0.8537], ["N", 0.4824, 0.3353, 0.638], ["B", 0.8524, 0.5229, 0.6155], ["N", 0.0045, 0.4319, 0.8993], ["N", 0.9462, 0.6653, 0.808], ["N", 0.5427, 0.161, 0.9204], ["B", 0.0888, 0.5528, 0.6348], ["N", 0.1497, 0.6653, 0.9233], ["N", 0.3345, 0.8241, 0.7182], ["N", 0.48, 0.2433, 0.8204], ["N", 0.2554, 0.5551, 0.7856], ["N", 0.0613, 0.1757, 0.9688], ["N", 0.9058, 0.2617, 0.8103], ["B", 0.9654, 0.9565, 0.629], ["N", 0.9711, 0.4919, 0.614], ["B", 0.1389, 0.5937, 0.9505], ["Al", 0.316, 0.226, 0.8056], ["N", 0.5519, 0.1593, 0.7047], ["N", 0.4948, 0.7131, 0.8748], ["N", 0.7328, 0.3229, 0.836], ["N", 0.9482, 0.097, 0.8436], ["N", 0.9768, 0.5168, 0.7246], ["Al", 0.5405, 0.4532, 0.7546], ["B", 0.6939, 0.3165, 0.8635], ["N", 0.029, 0.0636, 0.6079], ["Al", 0.6971, 0.9967, 0.8816], ["N", 0.671, 0.5679, 0.7297], ["Al", 0.7794, 0.6474, 0.9031], ["N", 0.4048, 0.6642, 0.6937], ["B", 0.3825, 0.1411, 0.76], ["B", 0.8736, 0.301, 0.8921], ["B", 0.3473, 0.7707, 0.6155], ["N", 0.6061, 0.1487, 0.6561], ["B", 0.5917, 0.2421, 0.7283], ["N", 0.3511, 0.0416, 0.8536], ["Al", 0.4373, 0.1534, 0.6471], ["N", 0.1231, 0.831, 0.8425], ["N", 0.5237, 0.2664, 0.7536], ["B", 0.7089, 0.8669, 0.6428], ["N", 0.0899, 0.6303, 0.7688], ["N", 0.7631, 0.8446, 0.9635], ["B", 0.9988, 0.6231, 0.746], ["N", 0.3464, 0.8841, 0.6057], ["N", 0.5498, 0.034, 0.8771], ["N", 0.0873, 0.1718, 0.7014], ["N", 0.5894, 0.4658, 0.9178], ["B", 0.4517, 0.1856, 0.8478], ["N", 0.6649, 0.5902, 0.6378]]}, "definitions": "The barrier for holes is the channel's valence edge less the insulator's, and that for electrons is the insulator's conduction edge less the channel's. By our own rule, the glass's valence edge passes over one filled level for every 20 anions, which in oxides usually puts it 0.2 to 0.7 eV under the highest, and with nitrogen can put it further. Its conduction edge passes over up to as many empty levels that are spread over fewer than ten atoms.", "run_times": ["r²SCAN and HSE06 on the channel's crystal (4 atoms): 11 s on 16 vCPUs (Intel Xeon).", "melt, quench and vibrations of the glass with PET-MAD, 6 runs (154 atoms): 3,188 to 6,088 s each on 4 vCPUs (AMD EPYC).", "r²SCAN relaxation of the glass in the DFT code, 5 runs (154 atoms): 129 to 346 s each on 16 vCPUs (AMD EPYC, Intel Xeon).", "levels of the glass in the DFT code, once with HSE06 and twice with dielectric-dependent PBE0, 5 runs (154 atoms): 174 to 491 s each on 16 vCPUs (AMD EPYC, Intel Xeon).", "r²SCAN relaxation of the glass in the DFT code, with no result: 272 s on 16 vCPUs (AMD EPYC).", "melt and quench of the insulator on the channel with PET-MAD, 10 runs (340 atoms): 1,468 to 4,563 s each on 16 vCPUs (AMD EPYC, Intel Xeon).", "r²SCAN relaxation of the stack in the DFT code, 10 runs (430 atoms): 308 to 1,244 s each on 16 vCPUs (AMD EPYC, Intel Xeon)."]}